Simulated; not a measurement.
{"formula": "SnGe4Te4Se", "space_group": "R3m", "property": "surface energy and band edges", "of": {"face": "(1 0 -1 4)", "terminations": ["half a plane of GeSe, with Ge at 0.67 Å beneath it as cut", "half a plane of GeSe, with Te at 0.64 Å beneath it as cut"]}, "method": {"name": "r²SCAN+rVV10 on a slab", "program": "dft"}, "notes": ["The cut leaves half of one plane on each side, and a face that ends in a whole plane can have very different values.", "The cut breaks 10.3 Ge–Te (2.82 to 3.22 Å), 1.9 Ge–Se (3.14 Å) and 1.9 Sn–Se (2.81 Å) bonds per nm², besides 1.3 Sn–Te (3.37 Å) contacts, for the two new faces together.", "The slab's two sides differ, so its energy and stress are their means, and any pair of numbers is in the order of the terminations.", "The slab is bare and stoichiometric. A learned potential (PET-OMat) chose its cut.", "The values leave out spin–orbit coupling.", "The remaining notes are on the crystal's structure and ground state.", "Without spin–orbit coupling, a narrow gap in r²SCAN+rVV10 of a compound of Sb, Te, Hg or Tl can be too wide as well as too narrow."], "caution": "Some of these results are doubtful; see the notes after them.", "structure": {"cell": {"a": 4.179, "c": 54.037}, "sites": [["Sn", "3a", 0, 0, 0], ["Ge", "3a", 0, 0, 0.1965], ["Ge", "3a", 0, 0, 0.3971], ["Ge", "3a", 0, 0, 0.5959], ["Ge", "3a", 0, 0, 0.7969], ["Te", "3a", 0, 0, 0.0909], ["Te", "3a", 0, 0, 0.2897], ["Te", "3a", 0, 0, 0.4907], ["Te", "3a", 0, 0, 0.8902], ["Se", "3a", 0, 0, 0.6934]], "relaxed_in": "r²SCAN+rVV10", "starting_structure": "a calculated one from the Materials Project", "slab": {"atoms": 100, "thickness_A": 17.5, "surface_cell": {"a": 8.36, "b": 18.65, "gamma": 90.0}}}, "values": {"mean_surface_energy_J_per_m2": null, "ionisation_energy_eV": null, "electron_affinity_eV": null}, "ground_state": {"method": "r²SCAN+rVV10", "program": "dft", "energy_above_hull_meV_per_atom": 33, "magnetic_order": "none"}, "notes_on_the_results": {"notes": ["As cut, the slab has an electric field inside, from a polar cut or from charge that passes between its sides, and it wasn't relaxed. Another termination of this face needn't have one. Such a field tilts a slab's levels, and makes its energy depend on its thickness. So its figures are unreliable, and none is given as a value."], "on_the_method": {"known_error": "None applies, since it gives no value."}}, "run_times": {"this_property": ["The learned potential PET-OMat, first guess at the structure, which DFT may not use (10 atoms): 11 s on 4 vCPUs (AMD EPYC).", "The learned potential PET-OMat, screening and relaxations of candidate slabs, 6 runs (at most 128 atoms): from 24 s (1 face) to 3.1 min (14 faces) on 16 vCPUs, summing to 8.5 min.", "r²SCAN+rVV10 single point, 32 runs: from 12 s (20 atoms, 49 k-points, cell with vacuum) to 9.4 min (120 atoms, 21 k-points, cell with vacuum) on 16 vCPUs, summing to 61 min.", "r²SCAN+rVV10 single point, 6 runs: from 11 s (10 atoms, 98 k-points) to 44 s (10 atoms, 140 k-points) on 4 vCPUs (AMD EPYC), summing to 2.6 min.", "r²SCAN+rVV10 single point with band energies, 2 runs (10 atoms, bands at 1 k-point): 5 s (64 k-points) and 6 s (100 k-points) on 4 vCPUs (AMD EPYC).", "HSE06 single point with band energies (10 atoms, 64 k-points, bands at 6 k-points): 65 s on 16 vCPUs (AMD EPYC).", "Together these used 19 vCPU-hours.", "These runs were for 12 cuts of its faces together."]}}